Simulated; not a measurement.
{"formula": "NiTi2S4", "space_group": "Fd-3m", "property": "orbital make-up of the electronic states", "method": {"name": "r²SCAN, with Löwdin's projections of the states", "program": "our DFT code", "known_error": "In our tests on 61 crystals, our DFT code and VASP agreed within 0.05 eV on a centre and 1 point on a share nine times in ten, but another choice of orbitals often changes a share by 10 to 60% of itself, and typically moves a centre by 0.1 eV, or by 0.3 for an early metal's d and 0.7 for a metal's p."}, "notes": ["Our DFT code projects the states on free atoms' orbitals, made orthogonal by Löwdin's method, and our own script averages over energy, so counts and shares are approximate.", "A shell's centre is the mean energy of the middle 80% of its filled states, over all its element's atoms, and its marks are the means around their 10% and 90% points. Its count includes its share of the bonds, so a formally empty shell has one too.", "Energies are from the Fermi level, and states are counted down to −12 eV, or −17 for Ti 3d and S 3p. A shell may have gaps between its marks, so its centre is a mean and needn't be a level. Weight in a distant band can pull a mark far out, and the centre too.", "Densities of states are of both spins, and are converged to about 5%, except beside narrow peaks and in dips. Those at the Fermi level are averaged over about 0.1 eV, so beside a steep edge they take in its tail.", "The rest of the states lies in shells that aren't named, such as most elements' outer s, or in no orbital, as between the atoms. Most metals' empty p shells aren't projected on, so their neighbours' counts and shares take in part of that weight."], "structure": {"origin_choice": 2, "cell": {"a": 9.857}, "sites": [["Ni", "8a", 0.125, 0.125, 0.125], ["Ti", "16d", 0.5, 0.5, 0.5], ["S", "32e", 0.2522, 0.2522, 0.2522]], "relaxed_in": "r²SCAN", "starting_structure": "a calculated one from the Alexandria database"}, "values": {"filled_shells": {"Ni 3d": {"electrons_per_atom": 8.8, "centre_eV": -1.38, "lower_mark_eV": -4.2, "upper_mark_eV": -0.4}, "Ti 3d": {"electrons_per_atom": 2.7, "centre_eV": -3.14, "lower_mark_eV": null, "upper_mark_eV": -0.5}, "S 3p": {"electrons_per_atom": 4.6, "centre_eV": -4.14, "lower_mark_eV": -5.9, "upper_mark_eV": -2.1}}, "states_at_the_fermi_level_per_eV_per_atom": 0.25, "mean_states_per_eV_per_atom_in_ranges_from_the_fermi_level": {"−1.5 to 0 eV": 0.95, "−0.3 to 0 eV": 0.46, "0 to 0.3 eV": 0.37, "0 to 1.5 eV": 0.78}, "shares_at_the_fermi_level_percent": {"Ti 3d": 49, "Ni 3d": 30, "S 3p": 16, "the rest": 5}, "states_at_the_fermi_level_per_eV_per_atom_of_its_element": {"Ni 3d": 0.52, "Ti 3d": 0.43, "S 3p": 0.071}}, "ground_state": {"method": "r²SCAN", "program": "our DFT code", "energy_above_hull_meV_per_atom": 0, "magnetic_order": "none"}, "notes_on_the_results": {"notes": ["Part of Ti 3d lies far down, among the s bands, which pull its lower mark down to −8.1 eV, so that isn't given as a value.", "Within 1.5 eV of the Fermi level the density of states, per eV and atom and averaged over about 0.1 eV, is highest (1.95) at −1.10 eV. It stays above half of that from −1.28 to −0.88 eV. Within 1.5 eV of the Fermi level it is lowest (0.067) at the lower end of that range."]}, "run_times": {"this_property": ["Our DFT code, r²SCAN single point with density of states (14 atoms, 6×6×6 k-mesh, 12×12×12 k-mesh for the density of states): 10 s on 16 vCPUs (AMD EPYC)."]}}